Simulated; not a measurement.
{"formula": "CsRb2PuBr5", "space_group": "Immm", "property": "magnetic ground state among collinear orders", "method": {"name": "r²SCAN+rVV10", "program": "dft", "known_error": "On compounds of Ce, Yb and the actinides in our tests, it told rightly whether a magnet has a net moment or is an antiferromagnet in 29 of 41, and gave moments to 30 of 43 that have no magnetic order."}, "notes": ["The moments are spins alone, and a site's is that within a sphere whose radius is about 0.4 of its atom's shortest bond.", "The values with spin–orbit coupling rest on a further run, with no atom moved and the spins started along c. All the others leave it out. A small change in an actinide's spin doesn't show that the coupling matters little.", "The polarisation is averaged over about 0.1 eV.", "A partly filled 5f shell has several states in r²SCAN, and a calculation can end in one that is up to 0.1 eV per atom above the lowest, with another gap and another ranking of the magnetic orders. In our tests, r²SCAN's volumes for metals with moments on plutonium ran from 6% too small to 10% too large. In our tests, r²SCAN put plutonium's dihalides, Pu₂Cl₅ and Pu₂Br₅ 50 to 150 meV per atom below mixtures of the metal and the trihalide. That is doubtful, since a study of the phase diagram of Pu and PuCl₃ found no lower chloride (Los Alamos report LADC-5728).", "The moments on plutonium are the spins alone, without the orbital moment, which opposes the spin and is usually as large or larger. The real moments on plutonium, and their order, may be quite different, and in many such metals they vanish. With five 5f electrons plutonium's real moment is about 1 μB at most, and with six it is zero, so a larger spin here doesn't mean a larger real moment.", "Without a U, r²SCAN+rVV10 can turn an insulating oxide or halide with moments into a metal.", "r²SCAN+rVV10 can give a metal moments that are too large, or that the real one lacks, and can choose the wrong order."], "caution": "Some of these results are doubtful; see the notes after them.", "structure": {"cell": {"a": 5.692, "b": 7.989, "c": 16.534}, "sites": [["Cs", "2a", 0, 0, 0], ["Rb", "4j", 0.5, 0, 0.2963], ["Pu", "2c", 0.5, 0.5, 0], ["Br", "2d", 0.5, 0, 0.5], ["Br", "8l", 0, 0.2524, 0.3677]], "relaxed_in": "r²SCAN+rVV10", "starting_structure": "a calculated one from the Alexandria database"}, "values": {"magnetic_order": "ferromagnetic", "kind_of_order_is_decided_in_this_method": false, "net_moment_μB_per_formula_unit": 5.99, "magnetisation_T": 0.19, "site_moments_μB": {"Pu": 5.39}, "spin_polarisation_at_fermi_level_percent": 77, "with_spin_orbit": {"sizes_of_spin_moments_μB": {"Pu": 5.22}, "net_spin_moment_μB_per_formula_unit": 5.83}, "without_it_on_the_same_k_points": {"sizes_of_spin_moments_μB": {"Pu": 5.39}, "net_spin_moment_μB_per_formula_unit": 5.96}, "list_of_orders": [{"order": "parallel spins", "energy_meV_per_magnetic_atom": 0}, {"order": "spins opposed in none of the Pu–Pu pairs at 5.69 Å, none at 7.99 Å and all at 9.61 Å", "energy_meV_per_magnetic_atom": 0.3}, {"order": "spins opposed in none of the Pu–Pu pairs at 5.69 Å, all at 7.99 Å and half at 9.61 Å", "energy_meV_per_magnetic_atom": 0.5}, {"order": "spins opposed in half of the Pu–Pu pairs at 5.69 Å, none at 7.99 Å and 1/4 at 9.61 Å", "energy_meV_per_magnetic_atom": 19.2}, {"order": "spins opposed in all of the Pu–Pu pairs at 5.69 Å, none at 7.99 Å and half at 9.61 Å", "energy_meV_per_magnetic_atom": 35}]}, "ground_state": {"method": "r²SCAN+rVV10", "program": "dft", "energy_above_hull_meV_per_atom": 58}, "notes_on_the_results": {"notes": ["By their coarse meshes of k-points, the list's energies can be several meV off.", "The magnetic order is undecided, since the lowest states are too close to rank with confidence. One of them has opposed spins and no net moment, and the values are for another. The pairs that Br bridges at over 140° are Pu–Br–Pu at 5.69 Å (180°).", "This is the lowest state found from six collinear starts. The list's distances and energies, per Pu, are from rougher runs with fewer k-points, on the structure relaxed from parallel spins. With the full k-points, and relaxed only where that promised a gain, the best other state lies 1.2 meV per Pu higher. The list leaves out further states, from +36 up.", "It isn't a half-metal: the minority spin has a gap of 4.42 eV, but the Fermi level lies 0.14 eV above it. DFT can miss strong correlation in the 5f bands of plutonium, so the real states at the Fermi level may be quite different.", "Spin–orbit coupling takes the ground state's density of states at the Fermi level from 0.12 to 0.49 per eV per atom."]}}